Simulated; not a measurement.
{"formula": "HfPtSi2", "space_group": "Cmcm", "property": "electric field gradients and quadrupole couplings", "method": {"name": "r²SCAN", "program": "dft", "known_error": "These runs use's own PAW data, which differ from the ground state's."}, "notes": ["The gradients are for atoms at rest. Vzz is the tensor's principal value of largest size. A coupling is the size of eQVzz/h, for the isotope's tabulated quadrupole moment Q (Stone, IAEA, INDC(NDS)-0833, 2021). A site's number counts its element's sites in the structure's order.", "Spin–orbit coupling is left out, which can move the gradients at and beside Hf and Pt. In our tests it moved some heavy elements' by next to nothing, and Bi's in Bi₂Se₃ by over half.", "We haven't compared a gradient at Pt with measurement, so the known error doesn't cover it."], "caution": "Some of these results are doubtful; see the notes after them.", "values": {"sites": {"Hf": {"Vzz_1e21_V_per_m2": -6.96, "asymmetry": 0.87, "isotope": "177Hf", "quadrupole_coupling_size_MHz": 567, "highest_NQR_line_MHz": 112}, "Pt": {"Vzz_1e21_V_per_m2": -11.4, "asymmetry": 0.05, "Vzz_axis": "along b (towards a neighbouring Si)"}, "Si1": {"Vzz_1e21_V_per_m2": 2.35, "asymmetry": 0.41}, "Si2": {"Vzz_1e21_V_per_m2": -2.01, "asymmetry": 0.06}}}, "structure": {"cell": {"a": 3.705, "b": 17.895, "c": 3.894}, "sites": [["Hf", "4c", 0, 0.0795, 0.25], ["Pt", "4c", 0, 0.3335, 0.25], ["Si", "4c", 0, 0.4642, 0.25], ["Si", "4c", 0, 0.7467, 0.25]], "relaxed_in": "r²SCAN", "starting_structure": "a calculated one from the Alexandria database"}, "ground_state": {"method": "r²SCAN", "program": "dft", "energy_above_hull_meV_per_atom": 94, "magnetic_order": "none"}, "notes_on_the_results": {"notes": ["By Löwdin's projections in the DFT code, Pt's d orbitals hold 8.93 electrons, and dxy + dx²−y² − (dxz + dyz)/2 − dz² is +0.06, with z along the axis of Vzz. These counts move charge from anions to cations, so they compare only between sites with like neighbours, and to about 0.03 electron. A positive imbalance makes Vzz more positive, but uneven p orbitals, which aren't counted, often outweigh it.", "The gradient at Pt is what is left of large parts that cancel.", "At Hf, Si1 and Si2, a coarser mesh of k-points may change the gradient by up to a quarter, or by 0.04 × 10²¹ V/m² where it is small.", "Where the asymmetry is near 1, Vzz's sign and axis say little."]}, "run_times": {"this_property": ["r²SCAN single point with electric field gradients (8 atoms, 3,250 k-points): 4.3 min on 4 vCPUs (Intel Xeon).", "r²SCAN single point with electric field gradients on a coarser k-mesh as a check (8 atoms, 1,512 k-points): 63 s on 4 vCPUs (Intel Xeon).", "r²SCAN single point (8 atoms, 720 k-points): 42 s on 4 vCPUs (Intel Xeon).", "Together these used 24 vCPU-minutes."]}}